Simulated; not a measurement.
{"title": "CH₃* + H* → CH₄(g), at the two atoms of the upper terrace's last dimer (Si–CH₃ and Ge–H) on Si(001)-2×1 with rebonded SB steps", "sort": "recombinative desorption", "process": "epitaxy on Si from the vapour, or its doping, pretreatment or contamination", "equation": "CH₃* + H* → CH₄(g)", "surface": "Si(001)-2×1 with rebonded SB steps: a strip of the top layer, three dimers long, that repeats every eight surface spacings. The steps cross its dimer rows, and the lower terrace's first atoms are bonded to their edges. It is clean but for the reacting site. The site is the two atoms of the upper terrace's last dimer (Si and Ge), of which the first bears CH₃ and the second H. In the equation, * marks a group on the surface.", "series": [{"series": "recombinative desorption, as the reaction changes (crystal: Si; face: (001)-2×1 with rebonded SB steps; cover of the other sites: none; site: the two atoms of the upper terrace's last dimer; site's atoms: Si and Ge)", "what_changes": "the reaction", "here": "CH₃* + H* → CH₄(g), at the two atoms of the upper terrace's last dimer (Si–CH₃ and Ge–H)"}, {"series": "recombinative desorption, as the site changes (reaction: CH₃* + H* → CH₄(g); crystal: Si; face: (001)-2×1 with rebonded SB steps; cover of the other sites: none; site's atoms: Si and Ge)", "what_changes": "the site", "here": "at the two atoms of the upper terrace's last dimer (Si–CH₃ and Ge–H)"}, {"series": "recombinative desorption, as the site's atoms change (reaction: CH₃* + H* → CH₄(g); crystal: Si; face: (001)-2×1 with rebonded SB steps; cover of the other sites: none; site: the two atoms of the upper terrace's last dimer)", "what_changes": "the site's atoms", "here": "at the two atoms of the upper terrace's last dimer (Si–CH₃ and Ge–H)"}, {"series": "recombinative desorption, as the cover of the other sites changes (reaction: CH₃* + H* → CH₄(g); crystal: Si; face: (001)-2×1 with rebonded SB steps; at the two atoms of the upper terrace's last dimer (Si–CH₃ and Ge–H))", "what_changes": "the cover of the other sites", "here": "none"}], "method": {"slab": "The slab has 7 atomic layers, and was built at the bulk's r²SCAN+rVV10 lattice constants. Its lowest two layers are held, as is the underside's ending of H. The top's reconstruction and cover were chosen, and weren't tested against others. For this record DFT relaxed all but the 128 held atoms of the slab's 273 (GeSi₂₀₃CH₆₈), in a periodic cell of 15.37 by 30.75 Å at 90° (4.73 nm²) that is 25 Å high.", "dft": "Plane-wave PAW DFT in our DFT code, with a cutoff of 510 eV (around which the plane waves fade out), the single k-point (0.25, 0.25), Gaussian smearing of 0.02 eV and a dipole correction. Each gas is one molecule in a box, at the same cutoff. Structures were converged on r²SCAN+rVV10's own forces, to 0.03 eV/Å unless a doubt says otherwise, by our optimiser, in which a learned potential only chooses the next point. Each energy is then a single point with a search for lower electronic states, magnetic ones included. The values in HSE06-D3(BJ), rev-vdW-DF2 and RPBE are such single points on r²SCAN+rVV10's structures, and not those methods' own minima or saddles. RPBE has no dispersion term, so can put a state that dispersion binds, as it does a large adsorbed molecule, far too high.", "search": "Paths were searched with the potential PET-MAD (PET-MAD-S 1.6, learned from r²SCAN without spin), with D3(BJ) added. From 2 choices of reacting atoms it relaxed 218 poses with the bonds half made, tried to climb from 7 of them to saddles, and drove the bonds from 52 other starts, and found 1 path. One of the lowest paths was then tried in DFT. Each saddle has a negative curvature in DFT, and was followed down on both sides. A lower path, or another reaction altogether, may exist.", "zero_point_terms": "They are harmonic, from the vibrations of 11 atoms at and around the reacting bonds, with all the others held. Each is for r²SCAN+rVV10's own states, and needn't suit a method whose value is between others.", "warnings": "The optimiser's points go through the program's interface for dynamics, which can warn of a trajectory's energy whenever the search jumps to an unrelated structure. A real change of electronic state at a given structure shows against its single point, and is then listed as a doubt."}, "known_errors": ["This sort of step missed our check against measurements. Against 6 measured barriers to the desorption of H₂ from Si, Ge and diamond, and of HCl and HBr from Ge, with zero-point terms added and the lowest of our mechanisms for each, r²SCAN+rVV10 was off by 0.33 eV on average (15% of their mean size), and too high in 4. On the same structures the error was 0.34 eV (15%) in HSE06-D3(BJ), 0.43 eV (19%) in rev-vdW-DF2, 0.49 eV (21%) in RPBE. Of 8 differences over 0.3 eV between those cases, r²SCAN+rVV10 had the right sign in 8, and was off by 0.63 eV (39%) on average. Most of the references rest on desorption peaks with an assumed prefactor, and are uncertain by about 15%. The largest misses, on diamond, are each for one mechanism. ", "In 94 random steps of this kind, a second search with two to four times the tries found a path more than 0.1 eV lower, or one with no barrier, in 6, where barriers averaged 1.0 eV. Six slower ones hadn't ended, and neither search can find a mechanism that wasn't among its routes.", "On our structures, mostly of non-metals, VASP's single points repeated 133 of r²SCAN+rVV10's barriers to 0.008 eV on average (1% of their mean size), and 159 reaction energies to 0.012 eV (1%). A finer k-mesh moved such values by under 0.01 eV on average (under 1%), and by 0.17 eV at most.", "Energies are electronic ones, extrapolated to no smearing, with no zero-point, thermal or entropy terms and no spin–orbit coupling. They hold for this slab and coverage, and the slab's size wasn't varied for this case."], "doubts": ["Some of these results are doubtful; see the notes after them."], "reacting_bonds": {"site_and_mechanism": "the two groups join and leave", "bonds_to_form": ["C270–H269"], "bonds_to_break": ["Si3–C270", "Ge4–H269"], "pairs_that_the_search_drew_together": ["Si3–H269"]}, "outcome": "One saddle was found on the path.", "values": [{"quantity": "barrier", "definition": "The energy of the saddle less that of the surface before the step.", "eV": {"r²SCAN+rVV10": 2.49, "HSE06-D3(BJ)": 2.53, "rev-vdW-DF2": 2.27, "RPBE": 2.3}, "agreement": "The slab's 3 methods with dispersion span 0.26 eV, or 10% of r²SCAN+rVV10's value.", "zero_point_term_to_add_eV": {"r²SCAN+rVV10": -0.08}}, {"quantity": "reverse barrier", "definition": "The energy of the saddle less that of the path's end.", "eV": {"r²SCAN+rVV10": 1.13, "HSE06-D3(BJ)": 1.17, "rev-vdW-DF2": 1.18, "RPBE": 1.21}, "agreement": "The slab's 3 methods with dispersion span 0.05 eV, or 4% of r²SCAN+rVV10's value.", "zero_point_term_to_add_eV": {"r²SCAN+rVV10": -0.12}}, {"quantity": "reaction energy", "definition": "The energy of the products apart less that of the surface before the step. It's negative where the step releases energy. The surface after is the lowest of 3 relaxed forms.", "eV": {"r²SCAN+rVV10": 1.35, "HSE06-D3(BJ)": 1.36, "rev-vdW-DF2": 1.05, "RPBE": 0.75}, "agreement": "The slab's 3 methods with dispersion agree on the sign, and span 0.31 eV, or 23% of r²SCAN+rVV10's value. RPBE, without dispersion, has the same sign as r²SCAN+rVV10.", "zero_point_term_to_add_eV": {"r²SCAN+rVV10": 0.01}}, {"quantity": "reaction energy before anything leaves", "definition": "The energy of the path's end less that of the surface before the step.", "eV": {"r²SCAN+rVV10": 1.36, "HSE06-D3(BJ)": 1.36, "rev-vdW-DF2": 1.09, "RPBE": 1.09}, "agreement": "The slab's 3 methods with dispersion agree on the sign, and span 0.27 eV, or 20% of r²SCAN+rVV10's value. RPBE, without dispersion, has the same sign as r²SCAN+rVV10.", "zero_point_term_to_add_eV": {"r²SCAN+rVV10": 0.03}}, {"quantity": "desorption energy of what leaves", "definition": "The energy of the products apart less that of the path's end. It includes the surface's relaxation afterwards, and no barrier to it was searched for.", "eV": {"r²SCAN+rVV10": -0.01, "HSE06-D3(BJ)": 0.0, "rev-vdW-DF2": -0.04, "RPBE": -0.34}, "agreement": "The slab's 3 methods with dispersion span 0.04 eV.", "zero_point_term_to_add_eV": {"r²SCAN+rVV10": -0.03}}], "rate_constants": {"about": "log₁₀ of rates in s⁻¹ over one saddle at one site, by harmonic transition-state theory. Each takes its method's energies, and r²SCAN+rVV10's quantum vibrations of the atoms that the zero-point terms cover, with those under 50 cm⁻¹ raised to that. The spread is that of the methods with dispersion. It isn't the whole error, since tunnelling, other paths, anharmonic motion and the other atoms' entropy are left out. None is given where a barrier is too low for the theory, or from a molecule that the method binds by under 3kT. They haven't been checked against measurements, and aren't rates of growth or etching.", "tables": [{"of": "From the surface before the step over the saddle.", "rates": [{"celsius": 400, "log10_per_second": {"r²SCAN+rVV10": -4.7, "HSE06-D3(BJ)": -5.0, "rev-vdW-DF2": -3.1, "RPBE": -3.4}, "spread_in_decades": 1.9}, {"celsius": 600, "log10_per_second": {"r²SCAN+rVV10": -0.5, "HSE06-D3(BJ)": -0.8, "rev-vdW-DF2": 0.7, "RPBE": 0.5}, "spread_in_decades": 1.5}, {"celsius": 800, "log10_per_second": {"r²SCAN+rVV10": 2.1, "HSE06-D3(BJ)": 1.9, "rev-vdW-DF2": 3.1, "RPBE": 3.0}, "spread_in_decades": 1.2}, {"celsius": 1000, "log10_per_second": {"r²SCAN+rVV10": 3.9, "HSE06-D3(BJ)": 3.8, "rev-vdW-DF2": 4.8, "RPBE": 4.6}, "spread_in_decades": 1.0}]}]}, "notes": ["HSE06-D3(BJ)'s values are less sure, since the program warned of the surface before the step, the saddle, the path's end and the surface after the step (dispersion reference change, gap may close).", "In rev-vdW-DF2 the atoms' moments differ much from r²SCAN+rVV10's in the path's end.", "In RPBE the atoms' moments differ much from r²SCAN+rVV10's in the path's end."], "states": {"about": "All of these are r²SCAN+rVV10's, unless a key names another method. An atom's number is its place in the cell, and a bonded neighbour is any atom within about 1.3 times the sum of the covalent radii, which at a saddle can be a mere contact. Energies count from the surface before the step, with any arriving gas far away. An imaginary wavenumber is from DFT's curvature along a direction that the optimiser's model gave, so its size is a lower limit. Stiff vibrations are the harmonic ones above 1300 cm⁻¹, of the atoms around the reacting bonds alone. Bader's charges are left out where their basins were doubtful, and on a slab with covalent bonds between like atoms, where their signs can mislead. Löwdin's are on another scale, and are too positive by the electrons that their orbitals miss, as their mean shows. Atoms' moments are Hirshfeld's. A slab's gap and edges are those of the whole thin slab at its k-points, surface states and underside included, so they aren't the material's own. Those points omit Γ, so they can overstate even the slab's gap, and serve only to compare states. Where a molecule has no bound empty level, its LUMO is a state of its box. The dipole is the whole cell's, and is positive where its positive end is on top.", "in_order": [{"state": "the surface before the step", "is": "a minimum", "energy_eV": 0.0, "lengths_Å": {"C270–H269": 3.65, "Si3–C270": 1.88, "Ge4–H269": 1.54, "Si3–H269": 3.28}, "stiff_vibrations_per_cm": [1445, 1445, 2044, 3021, 3106, 3113], "bonded_neighbours_Å": {"Si3": "C270 1.88, Si27 2.43, Si31 2.46, Ge4 2.46", "Ge4": "H269 1.54, Si3 2.46, Si28 2.47, Si32 2.48", "H269": "Ge4 1.54", "C270": "H272 1.09, H273 1.09, H271 1.09, Si3 1.88"}, "loewdin_charges_e": {"Si3": 0.41, "Ge4": 0.03, "H269": -0.01, "C270": -0.73, "mean of all atoms": 0.04}, "moments_muB": {"cell": 0.0, "Si7": -0.17, "Si8": 0.17}, "gap_eV": {"r²SCAN+rVV10": 0.39, "HSE06-D3(BJ)": 0.67}, "band_edges_from_the_vacuum_eV": {"r²SCAN+rVV10": {"highest_filled": -4.96, "lowest_empty": -4.57}, "HSE06-D3(BJ)": {"highest_filled": -5.06, "lowest_empty": -4.4}}, "dipole_e_Å": -0.13}, {"state": "the path's start", "is": "a minimum", "energy_eV": 0.0, "lengths_Å": {"C270–H269": 3.66, "Si3–C270": 1.88, "Ge4–H269": 1.54, "Si3–H269": 3.29}}, {"state": "the saddle", "is": "a saddle", "energy_eV": 2.49, "lengths_Å": {"C270–H269": 1.41, "Si3–C270": 2.12, "Ge4–H269": 2.01, "Si3–H269": 1.71}, "angles_deg": {"Si3–C270–H269": 53, "Ge4–H269–C270": 168}, "imaginary_wavenumber_per_cm": 1197, "stiff_vibrations_per_cm": [1415, 1435, 1508, 2998, 3078, 3144], "bonded_neighbours_Å": {"Si3": "H269 1.71, C270 2.12, Si27 2.43, Si31 2.47, Ge4 2.49", "Ge4": "Si3 2.49, Si32 2.51, Si28 2.52", "H269": "Si3 1.71", "C270": "H271 1.09, H273 1.09, H272 1.10, Si3 2.12"}, "loewdin_charges_e": {"Si3": 0.35, "Ge4": -0.21, "H269": 0.2, "C270": -0.66, "mean of all atoms": 0.04}, "gap_eV": {"r²SCAN+rVV10": 0.38, "HSE06-D3(BJ)": 0.66}, "dipole_e_Å": 0.0}, {"state": "the path's end", "is": "a minimum", "energy_eV": 1.36, "lengths_Å": {"C270–H269": 1.09, "Si3–C270": 3.77, "Ge4–H269": 4.68, "Si3–H269": 3.45}, "bonded_neighbours_Å": {"Si3": "Si27 2.36, Si31 2.45, Si59 2.89, Ge4 2.40", "Ge4": "Si3 2.40, Si32 2.53, Si28 2.53", "H269": "C270 1.09", "C270": "H273 1.09, H271 1.09, H269 1.09, H272 1.09"}, "loewdin_charges_e": {"Si3": 0.21, "Ge4": -0.14, "H269": 0.21, "C270": -0.64, "mean of all atoms": 0.04}, "moments_muB": {"cell": 0.0, "Si24": -0.28, "Si23": 0.26, "Si21": 0.14}, "gap_eV": {"r²SCAN+rVV10": 0.31, "HSE06-D3(BJ)": 0.55}, "dipole_e_Å": -0.29, "other_bonds_since_the_reactants": "Si3–Si59 formed"}, {"state": "the surface after the step", "is": "a minimum", "bonded_neighbours_Å": {"Si3": "Si27 2.34, Si31 2.45, Si59 2.80, Ge4 2.44", "Ge4": "Si3 2.44, Si28 2.55, Si32 2.57"}, "loewdin_charges_e": {"Si3": 0.21, "Ge4": -0.13, "mean of all atoms": 0.04}, "gap_eV": {"r²SCAN+rVV10": 0.38, "HSE06-D3(BJ)": 0.64}, "band_edges_from_the_vacuum_eV": {"r²SCAN+rVV10": {"highest_filled": -5.03, "lowest_empty": -4.66}, "HSE06-D3(BJ)": {"highest_filled": -5.12, "lowest_empty": -4.48}}, "dipole_e_Å": -0.37, "other_bonds_since_the_reactants": "Si1–Si57, Si3–Si59, Si9–Si69 and Si11–Si71 formed, and Si2–Si57, Si10–Si69 and Si12–Si71 parted"}, {"state": "the leaving gas", "is": "a molecule of CH₄", "lengths_Å": {"C270–H269": 1.09}, "bonded_neighbours_Å": {"H269": "C270 1.09", "C270": "H271 1.09, H269 1.09, H273 1.09, H272 1.09"}, "loewdin_charges_e": {"H269": 0.21, "C270": -0.65, "mean of all atoms": 0.04}, "homo_lumo_gap_eV": {"r²SCAN+rVV10": 9.74, "HSE06-D3(BJ)": 10.18}}]}, "structures": {"about": "Positions in Å of the reacting groups and the atoms that hold them, with the vacuum along +z. The slab is periodic in its plane, so two bonded atoms may be printed a cell apart. The minima and saddles are r²SCAN+rVV10's.", "the path's start": "Si3 8.36 15.01 14.98; Ge4 10.82 14.98 14.95; Si27 7.75 13.15 13.54; Si28 11.45 13.02 13.58; Si31 7.79 17.11 13.81; Si32 11.43 17.11 13.82; Si59 9.63 13.38 12.16; H269 11.32 15.01 16.41; C270 7.68 15.00 16.73; H271 7.98 15.91 17.26; H272 6.59 14.95 16.72; H273 8.05 14.14 17.29", "the saddle": "Si3 8.52 15.05 14.72; Ge4 10.96 14.96 15.15; Si27 7.74 13.07 13.53; Si28 11.45 13.03 13.60; Si31 7.79 17.22 13.79; Si32 11.43 17.07 13.85; Si59 9.63 13.38 12.18; H269 9.28 15.03 16.24; C270 7.97 15.13 16.76; H271 8.02 16.15 17.15; H272 6.93 14.88 16.52; H273 8.29 14.41 17.52", "the path's end": "Si3 8.70 14.97 14.45; Ge4 10.97 14.96 15.20; Si27 7.70 13.02 13.57; Si28 11.48 13.05 13.62; Si31 7.79 17.15 13.78; Si32 11.44 17.05 13.85; Si59 9.64 13.39 12.21; H269 6.82 15.53 17.29; C270 5.86 15.70 16.82; H271 5.77 16.75 16.54; H272 5.78 15.08 15.93; H273 5.06 15.44 17.51"}, "notes_on_the_results": {"doubts": ["Each slab's structure was made without spin, and wasn't made again where a single point found a lower state, to keep the steps buckled. ", "By the surface after the step, Si1–Si57, Si9–Si69 and Si11–Si71 formed, and Si2–Si57, Si10–Si69 and Si12–Si71 parted too. The equation doesn't show that, and the energies include it.", "The single point of the surface before the step has a force of 0.10 eV/Å, where the run that made its structure had 0.03. That run had no spin, and the single point has moments.", "The single point of the path's end has a force of 0.25 eV/Å, where the run that made its structure had 0.03. That run had no spin, and the single point has moments."]}, "run_times": ["relaxations with the learned potential PET-MAD and D3(BJ) (273 atoms): 125 s on 8 vCPUs (AMD EPYC).", "r²SCAN+rVV10 relaxation in our DFT code, with the learned potential PET-MAD choosing the steps, 5 runs (268 to 273 atoms): 369 to 1,143 s each on 16 vCPUs (AMD EPYC, Intel Xeon).", "a run of our DFT code that needed more memory, 10 runs (268 to 273 atoms): 214 to 499 s each on 16 vCPUs (AMD EPYC, Intel Xeon, Intel Xeon 6975P-C).", "r²SCAN+rVV10 single point in our DFT code, with a search for lower electronic states, 8 runs (268 to 273 atoms): 780 to 6,510 s each on 32 vCPUs (Intel Xeon).", "search for the step's paths with the learned potential PET-MAD and D3(BJ) (273 atoms): 8,915 s on 16 vCPUs (Intel Xeon).", "r²SCAN+rVV10 search for saddles and their ends in our DFT code, with the learned potential PET-MAD choosing the steps (273 atoms): 5,126 s on 16 vCPUs (Intel Xeon).", "r²SCAN+rVV10 relaxation of a molecule in our DFT code, with the learned potential PET-MAD choosing the steps (5 atoms): 21 s on 8 vCPUs (Intel Xeon).", "r²SCAN+rVV10 single point of a molecule in our DFT code, with a search for lower electronic states (5 atoms): 21 s on 8 vCPUs (Intel Xeon).", "rev-vdW-DF2 single point of a molecule in our DFT code, with a search for lower electronic states (5 atoms): 33 s on 8 vCPUs (Intel Xeon).", "RPBE single point of a molecule in our DFT code, with a search for lower electronic states (5 atoms): 18 s on 8 vCPUs (Intel Xeon).", "HSE06-D3(BJ) single point of a molecule in our DFT code, with a search for lower electronic states (5 atoms): 37 s on 8 vCPUs (Intel Xeon).", "rev-vdW-DF2 single point in our DFT code, with a search for lower electronic states (273 atoms): 350 s on 32 vCPUs (AMD EPYC).", "RPBE single point in our DFT code, with a search for lower electronic states (273 atoms): 1,184 s on 16 vCPUs (Intel Xeon).", "HSE06-D3(BJ) single point in our DFT code, with a search for lower electronic states (273 atoms): 98 s on one H100.", "rev-vdW-DF2 single points on 3 structures in our DFT code, with a search for lower electronic states (273 atoms): 1,321 s on 32 vCPUs (AMD EPYC).", "RPBE single points on 3 structures in our DFT code, with a search for lower electronic states (273 atoms): 1,984 s on 16 vCPUs (AMD EPYC).", "HSE06-D3(BJ) single points on 3 structures in our DFT code, with a search for lower electronic states (273 atoms): 260 s on one H100.", "r²SCAN+rVV10 force constants by finite differences in our DFT code, 4 runs (268 to 273 atoms): 1,540 to 5,933 s each on 16 vCPUs (AMD EPYC, Intel Xeon).", "r²SCAN+rVV10 force constants by finite differences in our DFT code (5 atoms): 179 s on 8 vCPUs (Intel Xeon)."]}